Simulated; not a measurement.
{"defect": "a dangling bond on Si, backed by two Si and one O", "passivant": "NH₂", "place": "0.5 Å into the Si from interface 1, the upper (001) face of Si under HfO₂", "stack": "HfO₂ on Si(001)", "series": ["one dangling bond's passivants (at H113, a dangling bond on Si, backed by two Si and one O) in a stack of HfO₂ on Si(001), by the passivant", "NH₂ on the dangling bonds in a stack of HfO₂ on Si(001)"], "model": "The clean cell has 237 atoms and is 10.9 × 10.9 Å in the plane. It repeats 17 Å of Si and 14 Å of amorphous HfO₂, with no vacuum. The cell is a periodic stack of 17 Å of Si(001), at its own r²SCAN lattice in the plane, and 14 Å of amorphous HfO₂, of about 10.0 g/cm³. The channel's two faces have 24 Si–O and 4 Si–H bonds, and 2 Si–Si between their own atoms. The film has just enough oxygen to close every shell. The learned potentials NEP89 and PET-MAD melted the film and cooled it over about 160 ps, with restraints that kept the faces' chosen bonds, the layers and a small dipole, and kept it from crystallising. It was chosen from several such quenches for a clean gap and a weak field in the channel, in r²SCAN. r²SCAN made and undid 24 defects in it, to let it settle, and relaxed its atoms and its period. A real interface has many local structures, and this is only one model.", "method": "Plane-wave PAW DFT in our DFT code, with waves that fade out about a cutoff of 510 eV and end at 561, the one k-point (¼, ¼, ¼) and 0.01 eV of Gaussian smearing. The meta-GGA r²SCAN and the screened hybrid HSE06 each relaxed all the atoms, at a fixed lattice. The learned potential PET-MAD, which knows no charge, relaxed 10 starts of the bare defect and 60 with the passivant, and proposed their forms. Rough neutral single points, and then the relaxed states' orbitals, suggested which charges could be stable with the Fermi level between about -1.6 and 2.7 eV on HSE06's scale below. No charge past ±4 was tried, nor past ±2 in a cell that differs from the clean one only by an O atom or an added H. r²SCAN relaxed the likeliest forms, and any that were built by rule, with the charge +1, 0 or −1 when bare and +2, +1 or 0 with the passivant. In each charge that the passivated one held, it also relaxed any new form among the lowest two that another learned potential found from those forms and 32 or more distortions. For the passivated defect that search had two rounds, whose starts and forms are counted together, repeats included. The second had more and other distortions, and handed up to twice as many forms to r²SCAN. HSE06 relaxed the lowest of them, and further starts. Each charge's lowest state was then solved again with a free spin and a search for lower electronic states. A charge counts only if it stays at the defect, and its periodic images are removed by this study's own solution of Komsa and Pasquarello's model for layered dielectrics. The single points are only of the charges that HSE06 holds. So small a cell can't show a shallow level. A layer's band edges are calculated apart, in the same functional on a k-mesh, and lined up by the potential at its inner atoms. They are the bulk material's, and lack a thin layer's confinement, though a monolayer's are those of the lone sheet. A crystal's have r²SCAN's shift from spin–orbit coupling, which nothing else has, and a glass's lie in the tails of its bands. No energy has vibrations or temperature.", "known_errors": "Against 10 measured activation energies of H₂'s reaction with dangling bonds and of the H's loss, with zero-point terms, HSE06 was 0.35 eV off on average (16% of their size). That missed our marks, but beat predicting no change between like cases. The others' mean misses were: HISS 0.36 eV (17%), r²SCAN 0.39 eV (18%). At the Si and Ge of a channel, its barriers counted from H₂ in the gas were on average 0.33 eV too low (21%), and its energies to free an H atom 0.48 eV too high (18%). Some of the measured barriers count from H₂ dissolved in the oxide, which could move that first error by 0.1 eV (6%) either way. Those are all in Si, SiGe, SiC or SiO₂, and no other material's, passivant's or step's energy was checked. r²SCAN's anharmonic X–H stretches were on average 2.6% from 12 measured ones, some of them on free surfaces. That failed our check, as it did no better between like cases than predicting no change. Against 10 measured levels of dangling bonds at Si and SiC under SiO₂, HSE06 was 0.58 eV off on average (28% of the gap). That failed our check, as it did no better between like cases than predicting no change. On Si its +1/0 levels were on average 0.31 eV too low (28%), and its 0/−1 levels 0.13 eV too high (12%). On SiC those of a C adatom over a second-layer C, which may not be the measured centre, were 2.01 eV too high (62%). Against 46 measured levels of main-group defects in bulk crystals, placed in the middle of such stacks' channels, HSE06 gave a value for 43, and was 0.13 eV off on average (7% of the gap). That missed our marks, but beat predicting no change between like cases. Against 24 measured levels of transition metals placed likewise, HSE06 was 0.18 eV off on average (13% of the gap). That passed our check. Against 9 measured levels in insulators, which are less surely assigned, HSE06 gave a value for 7, and was 0.54 eV off on average (8% of the insulator's calculated gap), mostly too low. That missed our marks, but beat predicting no change between like cases. Against 36 measured valence offsets at insulators, HSE06 was 0.73 eV off on average (36% of their size), mostly too low. That missed our marks, but beat predicting no change between like cases. HSE06's isotropic hyperfine couplings were a median of 22% from 9 measured ones. That missed our marks, but beat predicting no change between like cases. This stack's HSE06 barrier for holes from Si into amorphous HfO₂, as a mean over its interfaces, is 0.20 eV (8%) under the median of 6 laboratories' measurements, which span 0.6 eV. This stack's HSE06 barrier for electrons from the valence edge of Si into amorphous HfO₂, as a mean over its interfaces, is 0.07 eV (2%) under one laboratory's measurement. A 4×4 k-mesh moved r²SCAN's formation energies of seven defects by up to 0.03 eV (about 1%) in a stack on Si that is 12 Å wide, and a Si vacancy's by 0.18 eV (about 5%) in one of 11 Å. The search for forms had one round unless the method says two, and it can miss a lower one, above all in a glass. After one round, a harder search put some charge over 0.1 eV lower in r²SCAN in 18 of 70 random defects, by 0.55 eV on average (19% of those formation energies) and up to 1.3. After two, a third round did so in 8 of 50 others, by 0.47 eV on average (23% of those formation energies) and up to 1.0. A state with fewer than two unpaired electrons had our DFT code's light search for lower electronic states, and its standard one lowered none of 180 such states. In 139 defects, VASP's r²SCAN levels on the same structures differed by 0.02 eV on average (0.8% of the first layer's HSE06 gap). In 73 cases drawn at random, a wider search from another seed found a passivated form over 0.1 eV lower in r²SCAN for 21, by up to 3.44 eV (74% of its binding energy). In 69 cases, VASP's r²SCAN binding energy on the same structures differed by 0.03 eV on average (0.5%).", "notes": ["The stack was built round an H atom at this site, so a larger passivant may have less room than one that was there as the insulator grew.", "In each charge the search preferred forms in which the passivant stays as a cap on that atom. One with other bonds can be lower.", "With the passivant: Other charges were tried only in r²SCAN, which gave none that HSE06 took up. This cell can't show a shallow level.", "With the passivant: The defect may have further levels in its own layer's wider gap, since a charge whose orbital lies in the bands of Si can't be kept on it here."], "conventions": "Edges, levels and orbitals count from each functional's own valence edge of Si, where that layer comes nearest to the bare defect. A built-in field makes that edge vary with depth, which moves any energy that changes the charge. A binding energy is what it takes to remove the passivant, and a reaction energy is negative where passivation gives energy off. An energy at an edge or at mid-gap has the Fermi level there in Si, and each defect in its lowest held charge. Atoms keep their numbers in the clean stack, added ones follow those, and z runs across the layers. Each near atom is at its periodic image nearest the defect, so a bond may cross the cell's edge. An IAO charge is an atom's charge in our DFT code's intrinsic atomic orbitals.", "band_edges_eV": {"HSE06": {"Si": {"valence": 0.0, "conduction": 1.13}, "amorphous HfO₂": {"valence": -2.18, "conduction": 3.38}}, "HISS": {"Si": {"valence": 0.0, "conduction": 1.41}, "amorphous HfO₂": {"valence": -2.5, "conduction": 3.86}}, "TASK": {"Si": {"valence": 0.0, "conduction": 1.0}, "amorphous HfO₂": {"valence": -1.91, "conduction": 3.41}}, "r²SCAN": {"Si": {"valence": 0.0, "conduction": 0.76}, "amorphous HfO₂": {"valence": -1.67, "conduction": 2.78}}, "G₀W₀ from HSE06, in the bulk crystal, on HSE06's scale, with no like correction to the defect's levels": {"known_error": "G₀W₀'s edges aren't shown to be better than the hybrids'. It has no vertex terms or vibrations, its gap of Si is 1.41 eV, or 26% over the 1.12 measured at room temperature, and a start from r²SCAN made seven crystals' gaps 6 to 15% narrower.", "Si": {"valence": -0.55, "conduction": 0.86}}}, "binding_energy_eV": {"against a free NH₂ radical": {"with both in charge 0": {"HSE06": 3.97, "HISS": 4.08, "r²SCAN": 4.05}, "at the valence edge": {"HSE06": 3.68, "HISS": 3.66, "r²SCAN": 4.05}, "at mid-gap": {"HSE06": 3.97, "HISS": 4.08, "r²SCAN": 4.05}, "at the conduction edge": {"HSE06": 3.87, "HISS": 4.04, "r²SCAN": 4.05}}}, "reaction_energy_at_mid-gap_eV": {"exchanging atoms with N₂ molecules and H₂ molecules": {"HSE06": -2.49, "HISS": -2.73, "r²SCAN": -2.57}, "from NH₃, giving off 1/2 H₂": {"HSE06": -1.38, "HISS": -1.5, "r²SCAN": -1.58}}, "effect on the gap of Si": {"bare, it has a deep level in the gap; with the passivant, it is neutral across the gap": ["HSE06", "HISS"], "bare, it is neutral across the gap; with the passivant, it is neutral across the gap": ["r²SCAN"]}, "lowest_held_charges_as_the_Fermi_level_rises_through_that_gap": {"bare": {"HSE06": ["+1", "0", "−1"], "HISS": ["+1", "0", "−1"], "TASK": ["0", "−1"], "r²SCAN": ["0"]}, "passivated": {"HSE06": ["0"], "HISS": ["0"], "r²SCAN": ["0"]}}, "charge_transition_levels_eV": {"bare": {"+1/0": {"HSE06": 0.29, "HISS": 0.42, "TASK": -0.03, "r²SCAN": 0.0}, "0/−1": {"HSE06": 1.03, "HISS": 1.36, "TASK": 0.91, "r²SCAN": 0.78}}, "passivated": "No deep level was found."}, "agreement_of_the_functionals": {"spread_of_the_binding_energy_at_mid-gap": "0.11 eV, or 3% of HSE06's binding energy", "all_give_the_reaction_with_the_elements_one_sign": true, "all_give_one_effect_on_the_gap": false}, "bare_at_mid-gap_in_HSE06": [{"charge": "0", "net_spin_moment_mu_B": 1, "atoms": [{"atom": "Si102", "bonds_angstrom": {"O107": 1.667, "Si94": 2.357, "Si93": 2.361}, "bond_angles_degrees": [107.6, 109.0, 112.9], "iao_charge": 0.51, "iao_charge_in_the_clean_stack": 0.67}], "largest_move_of_a_host_atom_angstrom": {"within 5 Å": 0.02, "beyond": 0.01}, "hirshfeld_spins": {"Si102": 0.56}, "hyperfine_couplings_MHz": [{"atom": "Si102", "isotope": "Si-29", "isotropic": -468.7, "principal_values": [-597.8, -406.0, -402.2]}, {"atom": "Si93", "isotope": "Si-29", "isotropic": -34.2, "principal_values": [-49.1, -27.6, -26.0]}, {"atom": "O107", "isotope": "O-17", "isotropic": -32.9, "principal_values": [-46.6, -26.4, -25.7]}, {"atom": "Si94", "isotope": "Si-29", "isotropic": -24.9, "principal_values": [-36.7, -20.0, -18.1]}], "localised_orbitals": [{"eV": -0.14, "spin": "up", "filling": 1.0, "share_on_the_near_atoms": 0.47, "largest_shares": {"Si102": 0.21, "Si93": 0.06, "Si85": 0.04, "Si74": 0.04}}, {"eV": 1.49, "spin": "down", "filling": 0.0, "share_on_the_near_atoms": 0.46, "largest_shares": {"Si102": 0.21, "Si94": 0.04, "Si93": 0.04, "Si85": 0.03}}], "included_correction_for_periodic_images_eV": 0.0}], "passivated_in_HSE06": [{"charge": "0", "net_spin_moment_mu_B": 0, "atoms": [{"atom": "N238", "bonds_angstrom": {"H240": 1.014, "H239": 1.016, "Si102": 1.728}, "bond_angles_degrees": [108.4, 108.7, 114.8], "iao_charge": -0.91}, {"atom": "H239", "bonds_angstrom": {"N238": 1.016}, "iao_charge": 0.3}, {"atom": "H240", "bonds_angstrom": {"N238": 1.014}, "iao_charge": 0.3}, {"atom": "Si102", "bonds_angstrom": {"O107": 1.662, "N238": 1.728, "Si93": 2.33, "Si94": 2.368}, "bond_angles_degrees": [100.4, 107.1, 109.9, 110.9, 113.3, 115.3], "iao_charge": 0.98, "iao_charge_in_the_clean_stack": 0.67}], "new_bonds_angstrom": {"Si102–N238": 1.73, "N238–H239": 1.02, "N238–H240": 1.01}, "largest_move_of_a_host_atom_angstrom": {"within 5 Å": 0.18, "beyond": 0.07}, "included_correction_for_periodic_images_eV": 0.0, "near_atoms_angstrom": {"N238": [-0.11, 0.17, 0.27], "H239": [0.4, 0.95, -0.14], "H240": [0.52, -0.35, 0.87], "Si102": [-0.81, -0.76, -1.0], "O107": [-1.8, -1.96, -0.39], "O227": [2.15, -0.34, 2.11], "Si93": [-1.91, 0.91, -2.19], "Si94": [0.79, -1.82, -2.39], "O139": [-0.29, -2.25, 2.22], "O199": [0.16, 0.64, 3.14], "O110": [2.44, 2.24, 0.55], "Hf146": [1.73, 1.69, 2.34], "O177": [-2.41, -0.17, 2.44], "O108": [2.17, -2.73, 0.35], "Hf163": [-1.53, 1.75, 2.76], "O195": [0.2, 2.96, 2.19], "Si99": [2.79, 2.71, -0.95], "Hf185": [0.83, -1.17, 3.77], "Hf236": [0.83, -3.82, 1.65], "Hf141": [3.49, -1.77, 1.79], "Si101": [-2.86, -3.12, -0.94], "Si96": [1.04, 3.62, -2.27], "Si85": [-3.2, -0.45, -3.62]}}], "hydrogen's_vibrations_in_r²SCAN": {"charge": "0", "stretches_with_only_that_bond's_atoms_moving_per_cm": [{"bond": "N238–H240", "length_angstrom": 1.017, "with_H": {"harmonic": 3455, "anharmonic_fundamental": 3287}, "with_D": {"harmonic": 2525, "anharmonic_fundamental": 2435}}]}, "charges_tried_and_not_held_with_the_passivant": {"r²SCAN": {"+2": "a hole lay in the stack's own filled states, wholly or in part", "+1": "a hole lay in the stack's own filled states, wholly or in part"}}, "run_times": ["r²SCAN relaxation in our DFT code, 18 runs (236 to 239 atoms): 110 to 938 s each on 16 vCPUs (AMD EPYC, Intel Xeon).", "search of the defect's forms with the learned potential PET-MAD, 3 runs (236 to 239 atoms): 177 to 619 s each on 16 vCPUs (AMD EPYC).", "r²SCAN single point with a search for lower states in our DFT code, 5 runs (236 to 239 atoms): 206 to 515 s each on 16 vCPUs (AMD EPYC).", "r²SCAN rough single points on the proposed forms in our DFT code, 5 runs (236 to 239 atoms): 78 to 262 s each on 16 vCPUs (AMD EPYC, Intel Xeon).", "HSE06 relaxation in our DFT code, 2 runs (237 to 239 atoms): 712 to 1,349 s each on 16 vCPUs (AMD EPYC, Intel Xeon).", "HSE06 single point with a search for lower states in our DFT code, 5 runs (236 to 239 atoms): 973 to 3,755 s each on 32 vCPUs (AMD EPYC, Intel Xeon).", "HSE06 relaxation in our DFT code, 3 runs (236 atoms): 26 to 41 s each on one H200.", "HISS single point with a search for lower states in our DFT code, 2 runs (236 atoms): 80 to 81 s each on one H100.", "HISS single point with a search for lower states in our DFT code, 2 runs (237 to 239 atoms): 1,365 to 2,616 s each on 32 vCPUs (AMD EPYC, Intel Xeon).", "HISS single point with a search for lower states in our DFT code (236 atoms): 82 s on one H200.", "TASK single point with a search for lower states in our DFT code, 4 runs (236 to 237 atoms): 240 to 639 s each on 16 vCPUs (AMD EPYC).", "relaxations with a learned potential, and not DFT, 2 runs (239 atoms): 9 to 14 s each on one shared H100.", "r²SCAN displacements of hydrogen in our DFT code (239 atoms): 1,002 s on 16 vCPUs (Intel Xeon)."]}